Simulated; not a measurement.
{"formula": "Rb2YScSe4", "space_group": "P2/m", "property": "effective masses", "method": {"name": "r²SCAN+rVV10 without spin–orbit coupling or phonons, as the bare bands' conductivity masses, averaged over each edge's carriers at 300 K", "program": "The DFT code and BoltzTraP2 26.3.1", "known_error": "In our tests against HSE06 with spin–orbit coupling, r²SCAN's mean masses were 8% off for the electrons of 12 semiconductors and 13% off for the holes of nine, which were mostly too light."}, "notes": ["A carrier's mass is the harmonic mean over directions.", "The distance to the next band is the least at one k-point, among the states within 0.1 eV of the edge.", "Coordinates of k are in the reciprocal axes of the conventional cell.", "The remaining notes are on the crystal's structure and ground state.", "The gap in r²SCAN+rVV10 is typically 20 to 30% too narrow, by our tests."], "values": {"electron_mass_mₑ": 0.73, "electron_masses_by_direction_mₑ": {"along b": 0.56, "at 5° from a": 0.74, "at 5° from the normal to the ab plane": 1.0}, "electron_density_of_states_mass_mₑ": 1.2, "effective_density_of_conduction_states_at_300_K_per_cm3": 3.5e+19, "conduction_bottom_at": "zone-boundary point k = (0.5, 0.5, −0.5)", "distance_to_the_next_conduction_band_eV": 0.05, "hole_mass_mₑ": 0.68, "hole_masses_by_direction_mₑ": {"along a": 0.47, "along b": 0.5, "normal to the ab plane": 3.6}, "hole_density_of_states_mass_mₑ": 1.2, "effective_density_of_valence_states_at_300_K_per_cm3": 3.5e+19, "valence_top_at": "Γ", "distance_to_the_next_valence_band_eV": 0.0}, "structure": {"cell": {"a": 7.102, "b": 4.102, "c": 8.219, "beta": 106.72}, "sites": [["Rb", "1a", 0, 0, 0], ["Rb", "1e", 0.5, 0.5, 0], ["Y", "1f", 0, 0.5, 0.5], ["Sc", "1g", 0.5, 0, 0.5], ["Se", "2m", 0.2426, 0, 0.6951], ["Se", "2n", 0.2804, 0.5, 0.3098]], "relaxed_in": "r²SCAN+rVV10", "starting_structure": "a calculated one from the Alexandria database"}, "ground_state": {"method": "r²SCAN+rVV10", "program": "dft", "energy_above_hull_meV_per_atom": 10, "magnetic_order": "none"}, "notes_on_the_results": {"notes": ["The conduction band comes within 0.02 eV of its bottom at Γ too."]}, "run_times": {"this_property": ["r²SCAN+rVV10 single point with band energies, 2 runs (8 atoms, 36 k-points): 9 s (bands at 49 k-points) and 13 s (bands at 72 k-points) on 4 vCPUs (Intel Xeon).", "r²SCAN+rVV10 single point with band energies, 4 runs (8 atoms, 36 k-points): from 9 s (bands at 275 k-points) to 12 s (bands at 320 k-points) on 16 vCPUs (Intel Xeon), summing to 40 s.", "BoltzTraP2, band interpolation and Boltzmann transport (8 atoms, 5 bands, 630 irreducible k-points): 40 s on 4 vCPUs (Intel Xeon).", "Together these used 15 vCPU-minutes."]}}